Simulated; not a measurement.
{"formula": "Ti6AlSn", "space_group": "P-6m2", "property": "orbital make-up of the electronic states", "method": {"name": "r²SCAN, with Löwdin's projections of the states", "program": "our DFT code", "known_error": "In our tests on 61 crystals, our DFT code and VASP agreed within 0.05 eV on a centre and 1 point on a share nine times in ten, but another choice of orbitals often changes a share by 10 to 60% of itself, and typically moves a centre by 0.1 eV, or by 0.3 for an early metal's d and 0.7 for a metal's p."}, "notes": ["Our DFT code projects the states on free atoms' orbitals, made orthogonal by Löwdin's method, and our own script averages over energy, so counts and shares are approximate.", "A shell's centre is the mean energy of the middle 80% of its filled states, over all its element's atoms, and its marks are the means around their 10% and 90% points. Its count includes its share of the bonds, so a formally empty shell has one too.", "Energies are from the Fermi level, and states are counted down to −17 eV. A shell may have gaps between its marks, so its centre is a mean and needn't be a level. Weight in a distant band can pull a mark far out, and the centre too.", "Densities of states are of both spins, and are converged to about 5%, except beside narrow peaks and in dips. Those at the Fermi level are averaged over about 0.1 eV, so beside a steep edge they take in its tail.", "The rest of the states lies in shells that aren't named, such as most elements' outer s, or in no orbital, as between the atoms. Most metals' empty p shells aren't projected on, so their neighbours' counts and shares take in part of that weight.", "These states are calculated without spin–orbit coupling, which would split Sn 5p."], "structure": {"cell": {"a": 5.824, "c": 4.697}, "sites": [["Ti", "3j", 0.5003, 0.4997, 0], ["Ti", "3k", 0.8358, 0.1642, 0.5], ["Al", "1a", 0, 0, 0], ["Sn", "1d", "1/3", "2/3", 0.5]], "relaxed_in": "r²SCAN", "starting_structure": "a calculated one from the Open Quantum Materials Database"}, "values": {"filled_shells": {"Ti 3d": {"electrons_per_atom": 2.9, "centre_eV": -1.35, "lower_mark_eV": -3.4, "upper_mark_eV": -0.4}, "Al 3p": {"electrons_per_atom": 2.7, "centre_eV": -2.42, "lower_mark_eV": -4.5, "upper_mark_eV": -0.9}, "Sn 5s": {"electrons_per_atom": 1.3, "centre_eV": -8.5, "lower_mark_eV": -9.2, "upper_mark_eV": -5.2}, "Sn 5p": {"electrons_per_atom": 3.3, "centre_eV": -3.3, "lower_mark_eV": -5.0, "upper_mark_eV": -1.5}}, "states_at_the_fermi_level_per_eV_per_atom": 0.67, "mean_states_per_eV_per_atom_in_ranges_from_the_fermi_level": {"−1.5 to 0 eV": 0.97, "−0.3 to 0 eV": 0.45, "0 to 0.3 eV": 1.14, "0 to 1.5 eV": 1.15}, "shares_at_the_fermi_level_percent": {"Ti 3d": 84, "Al 3p": 6, "Sn 5p": 4, "the rest": 6}, "states_at_the_fermi_level_per_eV_per_atom_of_its_element": {"Ti 3d": 0.75, "Al 3p": 0.3, "Sn 5s": 0.006, "Sn 5p": 0.21}}, "ground_state": {"method": "r²SCAN", "program": "our DFT code", "energy_above_hull_meV_per_atom": 21, "magnetic_order": "none"}, "notes_on_the_results": {"notes": ["Within 1.5 eV of the Fermi level the density of states, per eV and atom and averaged over about 0.1 eV, is highest (2.08) at +0.55 eV. It stays above half of that from +0.08 to +0.72 eV. Within 1.5 eV of the Fermi level it is lowest (0.42) at −1.25 eV."]}, "run_times": {"this_property": ["Our DFT code, r²SCAN single point with density of states (8 atoms, 392 k-points, 2,366-point k-mesh for the density of states): 52 s on 4 vCPUs (AMD EPYC)."]}}